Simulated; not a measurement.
{"formula": "Y3ReO7", "space_group": "C222_1", "property": "a calculation that gave no result", "of": {"calculation": "magnetocrystalline anisotropy", "settings": {"functional": "r2SCAN", "self-consistent": false}}, "method": {"name": "magnetocrystalline anisotropy, for the crystal as relaxed in r²SCAN", "program": "dft"}, "notes": ["The remaining notes are on the crystal's structure and ground state.", "The magnetic orders were compared without spin–orbit coupling, which is strong on Re, and can change which is lowest.", "r²SCAN can choose the wrong magnetic order, or give one to a crystal that really has none."], "caution": "The crystal's structure or ground state is in some doubt; see the notes after the results.", "structure": {"cell": {"a": 7.478, "b": 10.467, "c": 7.395}, "sites": [["Y", "4a", 0.0379, 0, 0], ["Y", "8c", 0.2321, 0.2676, 0.7569], ["Re", "4a", 0.502, 0, 0], ["O", "4b", 0, 0.13, 0.25], ["O", "4b", 0, 0.5727, 0.25], ["O", "4b", 0, 0.8631, 0.25], ["O", "8c", 0.1748, 0.3705, 0.038], ["O", "8c", 0.2029, 0.378, 0.4762]], "relaxed_in": "r²SCAN", "starting_structure": "a calculated one from the Materials Cloud three-dimensional crystals database, as copied in the data set Massive Atomic Diversity"}, "ground_state": {"method": "r²SCAN", "program": "dft", "energy_above_hull_meV_per_atom": 24, "magnetic_order": "antiferromagnetic"}, "notes_on_the_results": {"notes": ["The anisotropy is not settled, since the spins' response to spin–orbit coupling could not be solved in second variation. Self-consistent runs, which don't need that response, weren't made.", "The remaining notes are on the crystal's structure and ground state.", "Without a U, the gap in r²SCAN of a compound with moments on an open d shell can be several times too narrow."]}, "run_times": {"this_calculation": ["r²SCAN single point with force-theorem magnetic anisotropy, stopped by an error (22 atoms, 64 k-points, spin-polarised): 80 s on 16 vCPUs (AMD EPYC).", "r²SCAN single point (22 atoms, 64 k-points, spin-polarised): 23 s on 16 vCPUs (AMD EPYC).", "pymatgen, Ewald sums of magnetic dipoles: 1 s on 4 vCPUs (Intel Xeon).", "Together these used 28 vCPU-minutes."]}}